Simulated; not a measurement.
{"film": "amorphous In–Ga–Zn oxide (In:Ga:Zn = 10:1:1)", "defect": "one added H", "method": "Plane-wave PAW DFT in VASP 6.6.1, with the potentials In_d, Ga_d_GW, Zn, O and H, at 450 eV, in a periodic amorphous cell of about 72 metal atoms, made self-consistent at the one k-point (¼, ¼, ¼). Each run begins with a rough one in PBEsol, which in a charged cell gives a BRMIX warning, as it starts from neutral atoms. Every run is a single point at a structure that r²SCAN relaxed in our DFT code, in a cell that a learned potential had quenched. A defect's structure is a minimum from a search about one site. It needn't be the lowest there, nor its charge the stable one. The cell has one defect for about 100 O, and a uniform background cancels any charge. Its O are matched to the perfect film's by the least movement, which also names any vacant site, and a distance from the defect is from the nearest of that site and its H. r²SCAN and LAK are meta-GGAs, and HSE06 is a screened hybrid. A quadrupole coupling, as NMR sees it, is C_Q = eQV_zz/h, where V_zz is the largest principal value in size of the electric field gradient at the nucleus, with the atoms at rest and no spin. η is that tensor's asymmetry, from 0 to 1, and near 1 the sign of C_Q means little. Q is 2.85783 for ²H, −25.58 for ¹⁷O, 772 for ¹¹⁵In, 107 for ⁷¹Ga and 122 for ⁶⁷Zn, in mb (Pyykkö, Mol. Phys. 116, 1328, 2018), the last good to 8%. The cores are frozen, so their polarisation is left out. The atoms described are any H, any hydroxyl's O, the nearest metal to any H on metal and, where electrons are trapped, the nearby metal or pair of metals whose spheres gain most s electrons in r²SCAN. Beside an H, those must also match the metals that hold the electrons in our DFT code. If that leaves no O or no metal, the most changed one is added, which is that within 4 Å whose 1s level the defect moves most, up or down. In, Ga and Zn count as bonded to O within 2.65, 2.35 and 2.5 Å, and to H within 2.45, 2.2 and 2.25, and H to O within 1.3.", "film's_making": "The film is modelled by 7 cubic, periodic and stoichiometric cells of 177 atoms, with no surface and no hydrogen of their own. A learned potential cooled each from a melt, at 30 K/ps from 1,900 to 700 K, at no pressure. Most compositions were cooled more slowly, but those like this one then tend to crystallise. 1 more of this film's cells was dropped for beginning to crystallise. r²SCAN relaxed the cells to zero pressure, though a cube keeps a shear stress of about 1 GPa, and aged them: it put a vacancy (neutral, and +2) or a proton at each O, or a hydride beside each metal atom, relaxed, undid that and relaxed again, and kept any form that was over 0.04 eV lower with no O–O or metal–metal bond. A wider search can still find lower ones. A sputtered or ALD film isn't made so, and its structure may differ.", "known_errors": "Against PySCF's r²SCAN with all electrons in 11 small molecules, the gradients at In, Ga and Zn were on average 10 to 12% too small with the usual potentials, and 2 to 4% with semicore ones, which free the next s and p shells. With either they were about 4% too small at O, and 3% too large at H. In four cells of amorphous InGaZnO₄, semicore potentials raised In's by 10%, Ga's by 9% and Zn's by 4%. No value here is corrected for that. In five defects' cells with the usual potentials, a cutoff of 600 eV or four k-points moved an element's in r²SCAN by under 1% on average. No larger cell was tried, and no second code has repeated a film.", "lab_check": "Against seven measured couplings of Zn, Ga and O in crystalline oxides and hydroxides, r²SCAN's median miss was 20%, which misses our bar of 15%, LAK's 20% and HSE06's 18%. r²SCAN's were 20 to 26% too small at three Ga, 43% at the one Zn, and up to 17% too large at three O. With semicore potentials, which we tried afterwards, its median miss was 18%. We found none at In or H, or in a film.", "series": "Quadrupole couplings: added H atoms in amorphous In–Ga–Zn oxide (In:Ga:Zn = 10:1:1)", "cell": {"name": "cell 2, site 75", "atoms_with_no_defect": "In60 Ga6 Zn6 O105", "side_Å": 13.31, "film's_density_g/cm³": 6.57}, "charge": "+1", "hydrogen_is": "a hydroxyl", "atoms_within_4_Å_of_the_defect_or_described_below,_by_their_numbers_in_this_cell,_xyz_in_Å": "H 177: 0.00 0.00 0.00; O 148: -0.18 -0.48 0.83; O 99: -1.29 -0.74 -1.74; O 76: 2.10 -0.49 -1.21; In 41: 1.97 -0.93 1.27; O 151: -0.13 2.23 -1.24; In 17: -1.93 -1.74 0.09; O 89: 2.30 1.08 0.87; In 56: -1.70 1.00 1.86; In 44: 0.59 -0.81 -2.70; O 75: -0.29 2.44 1.87; In 52: 1.20 2.84 0.43; O 105: -2.93 1.48 -0.05; O 154: -2.53 -0.87 2.05; In 1: -2.02 2.01 -1.92; Ga 61: 3.23 1.03 -0.90; O 134: -0.67 -3.51 -0.01; O 171: 1.80 -3.00 0.86; O 131: 2.49 2.69 -1.33; Zn 70: 0.95 -3.75 -1.01", "about_this_form": ["The film doesn't go back once this defect is undone, so its changes include a lasting rearrangement."], "nuclei": [{"nucleus": "²H of atom 177", "is": "a hydroxyl's H", "neighbours_(and_how_many_O_each_metal_has)": "nearest O at 0.974 and 2.29 Å; its O has In at 2.24 Å (6 O), In at 2.28 Å (6 O), In at 2.36 Å (6 O)", "C_Q_MHz": {"r²SCAN": 0.277, "LAK": 0.277, "HSE06": 0.278}, "η": {"r²SCAN": 0.03, "LAK": 0.04, "HSE06": 0.03}}, {"nucleus": "¹⁷O of atom 148", "is": "a hydroxyl's O", "neighbours_(and_how_many_O_each_metal_has)": "In at 2.24 Å (6 O), In at 2.28 Å (6 O), In at 2.36 Å (6 O); H at 0.974 Å", "from_the_defect_Å": 0.97, "in_the_perfect_film": "In at 2.10 Å (6 O), In at 2.17 Å (7 O), In at 2.26 Å (6 O), In at 2.58 Å (6 O)", "moved_from_there_Å": 0.66, "in_the_perfect_film_in_r²SCAN": {"C_Q_MHz": -2.99, "η": 0.82}, "C_Q_MHz": {"r²SCAN": -5.85, "LAK": -6.21, "HSE06": -5.77}, "η": {"r²SCAN": 0.56, "LAK": 0.49, "HSE06": 0.61}}, {"nucleus": "¹¹⁵In of atom 41", "is": "the most changed metal within 4 Å", "neighbours": "O at 2.08, 2.11, 2.11, 2.24, 2.29 and 2.52 Å; nearest metal Ga at 3.18 Å", "from_the_defect_Å": 2.52, "in_the_perfect_film": "O at 2.09, 2.10, 2.15, 2.17, 2.41 and 2.47 Å; nearest metal Ga at 3.23 Å", "moved_from_there_Å": 0.16, "in_the_perfect_film_in_r²SCAN": {"C_Q_MHz": -182, "η": 0.75}, "C_Q_MHz": {"r²SCAN": -246, "LAK": -245, "HSE06": -258}, "η": {"r²SCAN": 0.55, "LAK": 0.55, "HSE06": 0.56}}], "other_atoms_within_4_Å": {"columns": "the atom (and its neighbours), its distance from the defect in Å, C_Q in MHz in the perfect film in r²SCAN, the same here in r²SCAN, LAK and HSE06, and η here in r²SCAN", "rows": ["O 99 (In3, was In4) 2.29 2.62 -2.72 -2.53 -2.92 0.21", "O 76 (In3Ga) 2.47 2.37 2.69 2.54 2.79 0.64", "O 151 (In3, was In4) 2.55 -1.02 4.18 3.75 4.53 0.71", "In 17 (6 O, was 7 O) 2.60 203 137 135 143 0.65", "O 89 (In3Ga) 2.68 -1.92 -2.18 -2.03 -2.29 0.68", "In 56 (6 O) 2.71 -323 -324 -322 -339 0.85", "In 44 (5 O) 2.88 173 133 131 138 0.98", "O 75 (In2Ga) 3.09 2.30 3.02 2.71 3.26 0.16", "In 52 (6 O) 3.11 250 -211 -209 -222 0.67", "O 105 (In3Zn) 3.28 4.42 3.09 2.90 3.30 0.40", "O 154 (In4) 3.38 2.05 0.95 0.91 1.03 0.61", "In 1 (5 O) 3.43 174 357 353 378 0.93", "Ga 61 (5 O) 3.50 7.2 7.2 7.2 7.4 0.07", "O 134 (In3Zn) 3.58 1.05 -1.96 -1.89 -2.03 0.74", "O 171 (In3Zn) 3.60 1.42 2.12 2.02 2.21 0.50", "O 131 (In2GaZn) 3.90 2.25 2.68 2.62 2.76 0.51", "Zn 70 (4 O) 4.00 30.4 28.4 29.0 28.9 0.42"]}, "run_times": ["r²SCAN ground state, with core levels and field gradients, in VASP, 2 runs (177 to 178 atoms): 622 to 630 s each on 16 vCPUs (AMD EPYC, Intel Xeon).", "LAK ground state, with core levels and field gradients, in VASP (178 atoms): 985 s on 16 vCPUs (AMD EPYC).", "HSE06 ground state, with core levels and field gradients, in VASP (178 atoms): 2,097 s on 16 vCPUs (Intel Xeon)."]}